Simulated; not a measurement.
{"formula": "HgIn2Te4", "space_group": "I-42m", "property": "the elastic constants, and the bulk, shear and Young's moduli", "method": {"name": "small strains, starting from the crystal as relaxed in revPBE+D3", "program": "our DFT code", "run_in": "revPBE+D3", "as_run": ["Our DFT code strained the relaxed crystal, in revPBE+D3."], "in_general": "The cell is strained slightly along each independent direction, its atoms are relaxed, and the elastic constants are read from the stresses, in the ground state's own method and magnetic order. The moduli are Hill's means for a dense polycrystal at 0 K. They say how a perfect crystal gives at first, and nothing of when it yields or breaks. Our DFT code, VASP or ABINIT gives the forces and stresses, and our own scripts fit the constants to them. Outside our DFT code they also relax the atoms, and they correct VASP's stress for its cutoff.", "caveats": ["Two orderings of Hg and In have been reported. This is the one in I-42m, and the one in I-4 is calculated apart."]}, "notes": ["Our DFT code strained the relaxed crystal, in revPBE+D3."], "structure": {"cell": {"a": 6.169, "c": 12.441}, "sites": [["Hg", "2a", 0, 0, 0], ["In", "4d", 0, 0.5, 0.25], ["Te", "8i", 0.2872, 0.2872, 0.1094]], "relaxed_in": "revPBE+D3", "starting_structure": "a guess, made by ordering Hg and In as in a defect stannite, in the cell of an entry of the Crystallography Open Database"}, "values": {"bulk_modulus_in_GPa": 32, "shear_modulus_in_GPa": 15, "Young's_modulus_in_GPa": 40}, "notes_on_the_results": {"notes": ["Elastic constants in GPa (atoms relaxed under strains of about 1%, x along a and y in the plane of a and b): C₁₁ = 44.4, C₁₂ = 29.4, C₁₃ = 23.8, C₃₃ = 41.8, C₄₄ = 20.8, C₆₆ = 26.2.", "A polycrystal, by Hill's mean: bulk modulus 31.5 GPa, shear modulus 15.4 GPa, Young's modulus 39.8 GPa, Poisson's ratio 0.29."]}, "run_times": {"this_calculation": ["Our DFT code, revPBE+D3 relaxation in a fixed cell for the elastic constants, 2 runs (7 atoms, 245 k-points, 4 steps): 19 to 28 s each on 16 vCPUs (AMD EPYC).", "Our DFT code, revPBE+D3 relaxation in a fixed cell for the elastic constants, 3 runs (7 atoms, 245 k-points): from 8 s (1 step) to 2.1 min (6 steps) on 4 vCPUs, summing to 4.2 min.", "Together these used 30 vCPU-minutes."]}}